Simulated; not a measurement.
{"formula": "PuIrSn", "space_group": "P-62m", "property": "electric field gradients and quadrupole couplings", "method": {"name": "r²SCAN", "program": "dft", "known_error": "These runs use the DFT code's usual PAW data, as the ground state did."}, "notes": ["The gradients are for atoms at rest. Vzz is the tensor's principal value of largest size. A coupling is the size of eQVzz/h, for the isotope's tabulated quadrupole moment Q (Stone, IAEA, INDC(NDS)-0833, 2021). A site's number counts its element's sites in the structure's order.", "Spin–orbit coupling is left out, which can move the gradients at and beside Pu, Ir and Sn. In our tests it moved some heavy elements' by next to nothing, and Bi's in Bi₂Se₃ by over half.", "The remaining notes are on the crystal's structure and ground state.", "A partly filled 5f shell has several states in r²SCAN, and a calculation can end in one that is up to 0.1 eV per atom above the lowest, with another gap and another ranking of the magnetic orders. In our tests, r²SCAN's volumes for metals with moments on plutonium ran from 6% too small to 10% too large.", "The ground state's moments on plutonium are the spins alone, without the orbital moments that spin–orbit coupling brings. The real moments on plutonium, and their order, may be quite different, and in many such metals they vanish.", "DFT can miss strong correlation in the 5f bands of plutonium, so the real states at the Fermi level may be quite different.", "r²SCAN can give a metal moments that are too large, or that the real one lacks, and can choose the wrong order."], "caution": "Some of these results are doubtful; see the notes after them.", "values": {"sites": {"Pu": {"Vzz_1e21_V_per_m2": null}, "Ir1": {"Vzz_1e21_V_per_m2": 4.25, "asymmetry": 0.78, "Vzz_axis": "along c", "isotope": "191Ir", "quadrupole_coupling_size_MHz": 83.9, "highest_NQR_line_MHz": 46.0}, "Ir2": {"Vzz_1e21_V_per_m2": 40.5, "asymmetry": 0.1, "Vzz_axis": "along c", "isotope": "191Ir", "quadrupole_coupling_size_MHz": 800, "highest_NQR_line_MHz": 401}, "Sn": {"Vzz_1e21_V_per_m2": -6.91, "asymmetry": 0.85}}}, "structure": {"cell": {"a": 7.402, "c": 4.068}, "sites": [["Pu", "3f", 0.4131, 0, 0], ["Ir", "1a", 0, 0, 0], ["Ir", "2d", "1/3", "2/3", 0.5], ["Sn", "3g", 0.7468, 0, 0.5]], "relaxed_in": "r²SCAN", "starting_structure": "a calculated one from the Open Quantum Materials Database"}, "ground_state": {"method": "r²SCAN", "program": "dft", "energy_above_hull_meV_per_atom": 0, "magnetic_order": "antiferromagnetic"}, "notes_on_the_results": {"notes": ["In 10²¹ V/m², Vzz comes out as −17.6 (asymmetry 0.92) at Pu. That isn't given as a value, since the f shell may be partly filled, and this calculation can't be relied on for which of its orbitals are filled.", "By Löwdin's projections in the DFT code, Ir1's d orbitals hold 8.08 electrons, and dxy + dx²−y² − (dxz + dyz)/2 − dz² is +0.11, with z along the axis of Vzz; Ir2's d orbitals hold 8.03 electrons, and dxy + dx²−y² − (dxz + dyz)/2 − dz² is −0.02, with z along the axis of Vzz. These counts move charge from anions to cations, so they compare only between sites with like neighbours, and to about 0.03 electron. A positive imbalance makes Vzz more positive, but uneven p orbitals, which aren't counted, often outweigh it.", "The gradient at Ir1 and Ir2 is less sure than the known error says.", "At Sn, a coarser mesh of k-points may change the gradient by up to a quarter, or by 0.04 × 10²¹ V/m² where it is small.", "The gradients are those of the magnetic state, whose order, uneven filling of the orbitals or slight distortion can give a site a gradient or an asymmetry that the structure's symmetry forbids. Where it makes a site's atoms differ, the largest is given. Vzz runs from −17.6 to +8.6 at Pu and from −6.91 to −5.94 at Sn. An NQR line leaves out the hyperfine field of that order, which would split it.", "Where the asymmetry is near 1, Vzz's sign and axis say little.", "The remaining notes are on the crystal's structure and ground state.", "In its magnetic order, a distortion shifts atoms by up to 0.02 Å, which is averaged out in the structure that is given."]}, "run_times": {"this_property": ["r²SCAN single point with electric field gradients (18 atoms, 576 k-points, spin-polarised): 5.5 min on 16 vCPUs (Intel Xeon).", "r²SCAN single point with electric field gradients on a coarser k-mesh as a check (18 atoms, 240 k-points, spin-polarised): 5.3 min on 16 vCPUs (Intel Xeon).", "r²SCAN single point (18 atoms, 240 k-points, spin-polarised): 3.7 min on 16 vCPUs (Intel Xeon).", "Together these used 3.8 vCPU-hours."]}}